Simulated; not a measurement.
{"formula": "CsRb2PdF5", "space_group": "P4/mbm", "property": "electric field gradients and quadrupole couplings", "method": {"name": "r²SCAN", "program": "dft", "known_error": "In our tests on 74 crystals, 83 quadrupole couplings of various elements lay typically 10% from the measured ones, and within 25% four times in five, though small ones can be far off."}, "notes": ["The gradients are for atoms at rest. Vzz is the tensor's principal value of largest size. A coupling is the size of eQVzz/h, for the isotope's tabulated quadrupole moment Q (Stone, IAEA, INDC(NDS)-0833, 2021). A site's number counts its element's sites in the structure's order.", "The remaining notes are on the crystal's structure and ground state.", "In our tests on compounds of Rh, Ir, Pd, Pt or Au with oxygen or a halogen, the gap in r²SCAN was typically 30 to 50% narrower than HSE06's, which may itself be too wide."], "values": {"sites": {"Cs": {"Vzz_1e21_V_per_m2": -5.91, "asymmetry": 0.0, "isotope": "133Cs", "quadrupole_coupling_size_MHz": 0.49, "highest_NQR_line_MHz": 0.105}, "Rb": {"Vzz_1e21_V_per_m2": -5.07, "asymmetry": 0.43, "Vzz_axis": "at right angles to c", "isotope": "87Rb", "quadrupole_coupling_size_MHz": 16.4, "highest_NQR_line_MHz": 8.42}, "Pd": {"Vzz_1e21_V_per_m2": null}, "F1": {"Vzz_1e21_V_per_m2": 0.84, "asymmetry": 0.0}, "F2": {"Vzz_1e21_V_per_m2": 14.5, "asymmetry": 0.05}}}, "structure": {"cell": {"a": 7.552, "c": 6.399}, "sites": [["Cs", "2a", 0, 0, 0], ["Rb", "4h", 0.1749, 0.6749, 0.5], ["Pd", "2d", 0, 0.5, 0], ["F", "2b", 0, 0, 0.5], ["F", "8k", 0.3697, 0.8697, 0.2163]], "relaxed_in": "r²SCAN", "starting_structure": "a calculated one from the Materials Project"}, "ground_state": {"method": "r²SCAN", "program": "dft", "energy_above_hull_meV_per_atom": 0, "magnetic_order": "none"}, "notes_on_the_results": {"notes": ["In 10²¹ V/m², Vzz comes out as −20.1 (asymmetry 0.01) at Pd. That isn't given as a value, since it's what is left of large parts that cancel, on which our codes have disagreed."]}, "run_times": {"this_property": ["r²SCAN single point with electric field gradients (18 atoms, 108 k-points): 13 s on 4 vCPUs (AMD EPYC)."]}}